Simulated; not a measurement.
{"formula": "TlBa2TaO6", "space_group": "I4/m", "property": "relaxed structure and formation energy", "method": {"name": "r²SCAN", "program": "our DFT code", "known_error": "On oxides and halides in our tests, it missed measured formation enthalpies by 0.07 eV per atom and volumes by 1% on average. Its competing phases and elements may have used any of our builds. Put on one zero, their energies agreed within 0.13 meV per atom in nine of ten, but about one magnetic run in fifty ended in another state."}, "notes": ["A learned potential took the relaxation's first steps, and DFT finished it. No distortion of lower symmetry was looked for, except any that an order of spins or orbitals brings, so the crystal may be unstable against one.", "The values with spin–orbit coupling rest on a further run, with no atom moved. All the others leave it out. In our tests on six compounds, our DFT code and VASP differed by 0.01 eV per atom on average in the coupling's effect on the formation energy.", "The hull is built from a list of measured and predicted phases of these elements, in the same method. Most of those were relaxed by a learned potential and then loosely by DFT, which in a few left the potential's cell as it was.", "In our tests the cohesive energies of 22 transition metals missed by 0.4 eV per atom on average, and a compound carries its elements' errors in proportion.", "Without spin–orbit coupling, which lowers free atoms of Tl, Pb, Bi and Po, the cohesive energy is too high.", "A label such as O1 counts that element's sites, in the structure's order.", "The formation energy is relative to hcp Tl, bcc Ba, bcc Ta and O₂ molecules.", "The gap in r²SCAN is typically 20 to 30% too narrow, by our tests."], "values": {"formation_energy_eV_per_atom": -2.678, "energy_above_hull_meV_per_atom": 0, "cohesive_energy_eV_per_atom": 5.79, "band_gap_eV": 2.78, "gap_is_direct": false, "least_direct_gap_eV": 2.91, "density_g_per_cm3": 8.4, "volume_Å3_per_atom": 14.95, "magnetic_order": "none", "formation_energy_with_spin_orbit_eV_per_atom": -2.666, "band_gap_with_spin_orbit_eV": 2.72, "least_direct_gap_with_spin_orbit_eV": 2.93, "dimensions_of_bonding": 3, "is_polar": false, "nearest_neighbours_Å": {"Ta–O": 1.99, "Tl–O": 2.24, "Ba–O": 2.81}, "neighbours": {"Tl": "6 O (4 at 2.24 and 2 at 2.25 Å) [TlO₆ octahedron]", "Ba": "12 O (4 at 2.81, 4 at 2.97 and 4 at 3.17 Å) [BaO₁₂ cuboctahedron]", "Ta": "6 O at 1.99 Å [TaO₆ octahedron]", "O1": "1 Ta at 1.99 Å, 1 Tl at 2.25 Å (Ta–O–Tl 180°) and 4 Ba at 2.97 Å", "O2": "1 Ta at 1.99 Å, 1 Tl at 2.24 Å (Ta–O–Tl 166°) and 4 Ba (2 at 2.81 and 2 at 3.17 Å)"}, "shortest_distances_of_other_pairs_Å": {"Tl–Ba": 3.65, "Ba–Ta": 3.65}, "lowest_mixture_of_other_formulas": [{"formula": "Ba5Ta4O15", "space_group": "P-3m1", "share_of_atoms": 0.6, "formation_energy_eV_per_atom": -3.315, "structure_is_from": "the Materials Project"}, {"formula": "Tl2Ba2O5", "space_group": "Pnma", "share_of_atoms": 0.225, "formation_energy_eV_per_atom": -1.769, "structure_is_from": "the Materials Project"}, {"formula": "Tl2BaO4", "space_group": "Pnma", "share_of_atoms": 0.175, "formation_energy_eV_per_atom": -1.443, "structure_is_from": "the Materials Project"}], "energy_above_that_mixture_meV_per_atom": -38}, "structure": {"cell": {"a": 5.938, "c": 8.478}, "sites": [["Tl", "2a", 0, 0, 0], ["Ba", "4d", 0, 0.5, 0.25], ["Ta", "2b", 0, 0, 0.5], ["O", "4e", 0, 0, 0.2657], ["O", "8h", 0.235, 0.2958, 0]], "relaxed_in": "r²SCAN", "before_relaxation": {"source": "a calculated one from the Alexandria database", "space_group": "I4/m", "cell": {"a": 6.003, "c": 8.583}, "sites": [["Tl", "2a", 0, 0, 0], ["Ba", "4d", 0, 0.5, 0.25], ["Ta", "2b", 0, 0, 0.5], ["O", "4e", 0, 0, 0.2663], ["O", "8h", 0.2329, 0.299, 0]]}}, "notes_on_the_results": {"notes": ["Through its 6 O, Tl shares faces with 8 Ba, and corners with 6 Ta. Through its 12 O, Ba shares faces with 4 Tl, 6 Ba and 4 Ta, and corners with 12 Ba. Through its 6 O, Ta shares faces with 8 Ba, and corners with 6 Tl.", "Another structure of this formula, one from OQMD in space group R-3, is level with the crystal, and has nearly the same volume.", "No moments survive from a start with parallel spins.", "The band gap is indirect, from the zone-boundary point k = (0.5, 0, 0.5) to the zone-boundary point k = (0.5, 0.5, 0). The least direct gap lies at the zone-boundary point k = (0.5, 0.5, 0). Here k is in the reciprocal axes of the conventional cell."]}, "run_times": {"relaxation_and_ground_state": ["The learned potential PET-MAD, first guess at the structure, which DFT may not use (10 atoms): 12 s on 4 vCPUs (AMD EPYC).", "Our DFT code, r²SCAN single point, 3 runs (10 atoms): from 7 s (4×4×4 k-mesh) to 12 s (245 k-points) on 4 vCPUs (Intel Xeon), summing to 27 s.", "Our DFT code, r²SCAN relaxation (10 atoms, 4×4×4 k-mesh, 5 steps): 11 s on 4 vCPUs (Intel Xeon).", "Our DFT code, r²SCAN single point with band energies, 2 runs (10 atoms, 4×4×4 k-mesh): 13 s (bands at 53 k-points) and 17 s (bands at 77 k-points) on 4 vCPUs (Intel Xeon).", "Our DFT code, r²SCAN+SOC single point with band energies (10 atoms, 4×4×4 k-mesh, bands at 9 k-points): 17 s on 4 vCPUs (Intel Xeon).", "Together these used 6.5 vCPU-minutes."]}}